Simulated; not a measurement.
{"formula": "Ta", "space_group": "Im-3m", "property": "relaxed structure and ground state", "method": {"name": "HSEsol", "program": "dft", "in_general": "The crystal is relaxed with density functional theory in a plane-wave PAW code, using HSEsol, a hybrid of PBEsol with a quarter of exact exchange at short range, with spin. DFT starts from a learned potential's guess (PET-MAD or PET-OMat) where that lies near the starting structure, and from the starting structure too where the guess goes far. A few collinear magnetic orders are tried wherever a moment survives, and the relaxation keeps the starting symmetry unless such an order lowers it. All this is at 0 K, for perfectly ordered crystals, without zero-point energy, spin–orbit coupling, a Hubbard U or long-range dispersion forces. Here r²SCAN relaxes each crystal first and searches its magnetic orders. HSEsol then relaxes it again on a coarser k-mesh, and its energy is corrected to the usual mesh by the change that r²SCAN shows between the two. In HSE06, where we tested it, that leaves an error of about 2 meV per atom in an insulator, and up to 20 in a metal. Where both functionals give a crystal no moments and a gap of over 0.15 eV, and r²SCAN shows that the coarser mesh displaces its structure, that is corrected in the same way.", "caveats": ["HSEsol keeps HSE06's screening length, which HSE06's authors chose partly by its agreement with 13 solids' measured band gaps."]}, "notes": ["HSEsol began from r²SCAN's result, and ran on a coarser k-mesh. Its energy is corrected to the usual mesh by the change that r²SCAN shows between the two, which in a metal leaves it uncertain by 5 to 20 meV per atom."], "values": {"volume_Å3_per_atom": 17.64, "density_g_per_cm3": 17.03, "formation_energy_eV_per_atom": 0.0, "band_gap_eV": 0.0, "magnetic_order": "none"}, "structure": {"cell": {"a": 3.28}, "sites": [["Ta", "2a", 0, 0, 0]], "relaxed_in": "HSEsol", "starting_structure": "a measured one from the Crystallography Open Database", "before_relaxation": {"space_group": "Im-3m", "cell": {"a": 3.303}, "sites": [["Ta", "2a", 0, 0, 0]]}}, "measured": ["Measured at an unlisted temperature: a = 3.303 Å (Mueller, Scripta Metallurgica, 1977; COD 1541266). The relaxed volume is 2.1% smaller."], "notes_on_the_results": {"notes": ["Relaxed Ta: space group Im-3m, 1 atom in the primitive cell, 17.64 Å³ per atom, 17.03 g/cm³", "Neighbours: Ta has 14 Ta (8 at 2.84 and 6 at 3.28 Å).", "Formation energy: 0.000 eV per atom, from bcc Ta (space group Im-3m).", "Magnetism: no moments. No lower state with moments came from a search in r²SCAN, or from a start with high spins in HSEsol.", "r²SCAN had relaxed the crystal to 18.05 Å³ per atom.", "Band gap (HSEsol): none, so it is a metal."]}, "run_times": {"this_calculation": ["r²SCAN single point, 9 runs: from 1 s (1 atom, 15×15×15 k-mesh, light settings) to 10 s (2 atoms, 2,048 k-points, spin-polarised, light settings) on 4 vCPUs (Intel Xeon), summing to 25 s.", "r²SCAN relaxation, 2 runs (1 atom, 4 steps): 5 s (17×17×17 k-mesh) and 7 s (23×23×23 k-mesh) on 4 vCPUs (Intel Xeon).", "HSEsol single point, 3 runs (1 atom, 14×14×14 k-mesh): from 14 s to 40 s (spin-polarised) on 16 vCPUs (Intel Xeon), summing to 88 s.", "HSEsol relaxation (1 atom, 14×14×14 k-mesh, 5 steps): 62 s on 16 vCPUs (Intel Xeon).", "Together these used 42 vCPU-minutes."]}}